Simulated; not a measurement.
{"formula": "C12H22ClNO4", "space_group": "P2_1", "property": "spin–orbit splittings at the band edges", "method": {"name": "r²SCAN with spin–orbit coupling", "program": "dft", "known_error": "In our tests on 11 semiconductors with no atom heavier than tellurium, r²SCAN's split-off energies were typically 5% under the measured ones (in Carrier and Wei, arXiv:cond-mat/0403409), while its gaps are usually too narrow, and its spin splittings have had only one test against measurement (Sakano et al., arXiv:1205.3005)."}, "notes": ["The bands, and so the gap, were made self-consistent with spin–orbit coupling, with no atom moved.", "Coordinates of k are in the reciprocal axes of the conventional cell.", "The remaining notes are on the crystal's structure and ground state.", "In a crystal of molecules, the gap in r²SCAN+rVV10 was typically 35 to 45% narrower than by G₀W₀ in our tests."], "values": {"r²SCAN_gap_without_the_coupling_eV": 5.04, "r²SCAN_gap_with_the_coupling_eV": 5.04, "valence_top_at": "Γ", "conduction_bottom_at": "near k = (0.5, 0.17, 0)", "valence_spin_splitting_meV": 0, "valence_spin_splitting_coefficient_α_eV_Å": "under 0.05", "conduction_spin_splitting_meV": 0, "conduction_spin_splitting_coefficient_α_eV_Å": "under 0.05"}, "structure": {"cell": {"a": 6.165, "b": 7.73, "c": 13.803, "beta": 100.13}, "sites": [["C", "2a", -0.009, 0, 0.3169], ["C", "2a", 0.0131, 0.5832, 0.5833], ["C", "2a", -0.0011, 0.6072, 0.3129], ["C", "2a", 0.0087, 0.612, 0.992], ["C", "2a", 0.0471, 0.6518, 0.2102], ["C", "2a", 0.1757, 0.8676, 0.3216], ["C", "2a", 0.1747, 0.5149, 0.1646], ["C", "2a", 0.2123, 0.1571, 0.4604], ["C", "2a", 0.3917, 0.0192, 0.4677], ["C", "2a", 0.3982, 0.9416, 0.3664], ["C", "2a", 0.4011, 0.4782, 0.2253], ["C", "2a", 0.4781, 0.8283, 0.8116], ["H", "2a", 0.0198, 0.0989, 0.2638], ["H", "2a", 0.0599, 0.4869, 0.5325], ["H", "2a", 0.0604, 0.6351, 0.9217], ["H", "2a", 0.0355, 0.4733, 0.3349], ["H", "2a", 0.0998, -0.0001, 0.0136], ["H", "2a", 0.0786, 0.223, 0.9857], ["H", "2a", 0.1076, 0.1798, 0.8394], ["H", "2a", 0.0747, 0.3981, 0.1524], ["H", "2a", 0.1392, 0.6844, 0.5907], ["H", "2a", 0.1668, 0.4396, 0.7138], ["H", "2a", 0.1744, 0.132, 0.6838], ["H", "2a", 0.2068, 0.2135, 0.5325], ["H", "2a", 0.2533, 0.2632, 0.4138], ["H", "2a", 0.3083, 0.6887, 0.0753], ["H", "2a", 0.3033, 0.4893, 0.0331], ["H", "2a", 0.3569, 0.916, 0.5174], ["H", "2a", 0.3824, 0.4476, 0.301], ["H", "2a", 0.4404, 0.0413, 0.3167], ["H", "2a", 0.4676, 0.0981, 0.134], ["H", "2a", 0.4475, 0.5736, 0.5009], ["H", "2a", 0.4796, 0.3383, 0.6299], ["H", "2a", 0.496, 0.0934, 0.7715], ["O", "2a", 0.14, 0.7179, 0.3773], ["O", "2a", 0.1807, 0.8035, 0.225], ["O", "2a", 0.281, 0.8276, 0.8111], ["O", "2a", 0.3874, 0.1978, 0.1578], ["N", "2a", 0.2101, 0.5778, 0.0657], ["Cl", "2a", 0.44, 0.374, 0.923]], "relaxed_in": "r²SCAN+rVV10", "starting_structure": "a measured one from the Crystallography Open Database"}, "ground_state": {"method": "r²SCAN+rVV10", "program": "dft", "energy_above_hull_meV_per_atom": 135, "magnetic_order": "none"}, "notes_on_the_results": {"notes": ["Without the coupling, neither edge is a threefold level that lies clear of the other bands, so no split-off energy is given.", "Spins at the valence edge: the band's two branches lie within 1 meV of each other. Near Γ they have no splitting that is linear in k, or one with a coefficient under 0.05 eV Å. The fit gives about 0.005, which is too small to be resolved here.", "Spins at the conduction edge: the band's two branches lie within 1 meV of each other. Near the zone-boundary point k = (0.5, 0, 0) they have no splitting that is linear in k, or one with a coefficient under 0.05 eV Å.", "The remaining notes are on the crystal's structure and ground state.", "Its volume ends 6% smaller than in the measured structure from which it began. The calculation leaves out thermal and zero-point expansion."]}, "run_times": {"this_property": ["r²SCAN single point, 2 runs (80 atoms): 15 s (16 k-points) and 21 s (60 k-points) on 16 vCPUs.", "r²SCAN single point with band energies, 2 runs (80 atoms, 16 k-points): 23 s (bands at 35 k-points) and 35 s (bands at 56 k-points) on 16 vCPUs (AMD EPYC).", "r²SCAN+SOC single point with band energies (80 atoms, 16 k-points, with a search for the band edges over many further k-points): 4.8 min on 16 vCPUs (Intel Xeon).", "Together these used 1.7 vCPU-hours."]}}